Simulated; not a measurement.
{"formula": "Y2AlSi2", "space_group": "Immm", "property": "relaxed structure and formation energy", "method": {"name": "r²SCAN", "program": "dft", "known_error": "On alloys and other crystals with few anions or none in our tests, it missed measured formation enthalpies by 0.05 eV per atom and volumes by 1.5% on average."}, "notes": ["A learned potential took the relaxation's first steps, and DFT finished it. No distortion of lower symmetry was looked for, except any that an order of spins or orbitals brings, so the crystal may be unstable against one.", "The hull is built from a list of measured and predicted phases of these elements, in the same method. Most of those were relaxed by a learned potential and then loosely by DFT, which in a few left the potential's cell as it was.", "In our tests the cohesive energies of 22 transition metals missed by 0.4 eV per atom on average, and a compound carries its elements' errors in proportion.", "The states at the Fermi level are averaged over about 0.1 eV.", "The formation energy is relative to hcp Y (ferromagnetic in r²SCAN, unlike the real metal; the moments lower it by about 40 meV per atom), fcc Al and diamond Si."], "values": {"formation_energy_eV_per_atom": -0.775, "energy_above_hull_meV_per_atom": 0, "cohesive_energy_eV_per_atom": 5.01, "band_gap_eV": 0.0, "states_at_fermi_level_per_eV_per_atom": 0.46, "unenhanced_sommerfeld_coefficient_mJ_per_K2_per_mol_of_atoms": 1.09, "density_g_per_cm3": 4.26, "volume_Å3_per_atom": 20.36, "magnetic_order": "none", "dimensions_of_bonding": 3, "is_polar": false, "nearest_neighbours_Å": {"Si–Si": 2.39, "Al–Si": 2.63, "Y–Si": 3.0}, "neighbours": {"Y": "6 Si (4 at 3.00 and 2 at 3.03 Å), 4 Al (2 at 3.26 and 2 at 3.39 Å) and 5 Y (4 at 3.57 and 1 at 3.68 Å)", "Al": "4 Si at 2.63 Å and 8 Y (4 at 3.26 and 4 at 3.39 Å)", "Si": "1 Si at 2.39 Å, 2 Al at 2.63 Å and 6 Y (4 at 3.00 and 2 at 3.03 Å)"}, "lowest_mixture_of_other_formulas": [{"formula": "Y3AlSi3", "space_group": "Cmcm", "share_of_atoms": 0.7, "formation_energy_eV_per_atom": -0.811, "structure_is_by_analogy": true}, {"formula": "YAlSi", "space_group": "Cmcm", "share_of_atoms": 0.3, "formation_energy_eV_per_atom": -0.667, "structure_is_from": "the Materials Project"}], "energy_above_that_mixture_meV_per_atom": -6}, "measured": ["Measured at an unlisted temperature: a = 4.050 Å, b = 5.748 Å and c = 8.663 Å (Kranenberg and Mewis, Zeitschrift für anorganische und allgemeine Chemie 626, 1448, 2000; COD 1526746). The relaxed volume is 0.9% larger. In the measured cell, the relaxed fractional coordinates put every atom within 0.02 Å of its measured place.", "Measured: volume 20.17 Å³/atom (diffraction)."], "structure": {"cell": {"a": 4.082, "b": 5.698, "c": 8.751}, "sites": [["Y", "4i", 0, 0, 0.2899], ["Al", "2b", 0, 0.5, 0.5], ["Si", "4g", 0, 0.2899, 0]], "relaxed_in": "r²SCAN", "before_relaxation": {"source": "a measured one from the Crystallography Open Database", "space_group": "Immm", "cell": {"a": 4.05, "b": 5.748, "c": 8.663}, "sites": [["Y", "4i", 0, 0, 0.2885], ["Al", "2b", 0, 0.5, 0.5], ["Si", "4g", 0, 0.2898, 0]]}}, "notes_on_the_results": {"notes": ["Another structure of this formula, one built by analogy with a form of Sc₂AlSi₂, in space group P4/mbm, lies 10 meV per atom above the crystal.", "The relaxed crystal is itself among the listed phases, one from the Materials Project, and the Materials Project or the COD lists a sample in its space group.", "No lower state came from starting with parallel spins."]}, "run_times": {"relaxation_and_ground_state": ["r²SCAN single point, 5 runs (5 atoms): from 2 s (288 k-points, light settings) to 20 s (864 k-points) on 4 vCPUs, summing to 47 s.", "r²SCAN relaxation (5 atoms, 576 k-points, 7 steps): 10 s on 16 vCPUs (AMD EPYC).", "r²SCAN single point with band energies (5 atoms, 576 k-points, bands at 331 k-points): 10 s on 4 vCPUs (Intel Xeon 6975P-C).", "Together these used 6.5 vCPU-minutes."]}}